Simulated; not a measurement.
{"series": "Monolayers of α-In₂Se₃'s type, with Se–Ga–X–Ga–Se from the bottom", "what_changes": "the element X", "about": "These values are gathered from the members' own records, and the series may have further members that aren't given here. A pair of members is compared in the methods that have both. The methods disagree on it if two put it in opposite orders, each by more than any stated margin, and it's otherwise too close to tell if one is within that margin. Signs are counted likewise. A percentage is null where the mean size is within the margin. Agreement between methods doesn't show that they're right.", "quantities": [{"quantity": "the size of the polarisation, in pC/m", "methods_and_checks": ["Plane-wave PAW DFT in VASP, for free-standing layers with static nuclei, each in its method's own structure. Any values in HSE06 or the RPA are instead single points on the r²SCAN+rVV10 structures. Each layer's type of structure is assumed, and it may never have been made in that form. The cell is hexagonal, with 5 atoms. In the polar form the planes are stacked as AbBcA from the bottom, so that the lower metal is fourfold and the upper one sixfold, and reversal swaps those. The polar shift is the middle anion's height over the metals' mean. A metal counts as sixfold if its second distance to that anion is under 1.38 times its first, unless both metals' are over 1.3 times and they have slid over 0.3 of the lattice constant from the stacking AbCaB. The barrier is the top of the path over the polar form, with that form's lattice held. Polarisations, energies and gaps weren't checked against measurements. r²SCAN+rVV10's polar displacements are 21% off those measured in bulk crystals."], "members": [{"member": "Ga₂SSe₂ (Se–Ga–S–Ga–Se from the bottom)", "note": "In r²SCAN another form lies lower. In r²SCAN its path has a deeper well, and so a climb that is greater than the barrier.", "r²SCAN+rVV10": 12.34, "r²SCAN": 12.07, "PBEsol": 11.48, "LDA": 11.85, "HSE06": 12.77}, {"member": "Ga₂Se₃", "note": "Its own record lists a doubt.", "r²SCAN+rVV10": 11.38, "r²SCAN": 11.2, "PBEsol": 10.42, "LDA": 10.7, "HSE06": 11.77}], "agreement": {"margin": 0.1, "all methods": {"on_each_member's_sign": {"agree": 2, "disagree": 0}, "on_each_pair's_order": {"agree": 1, "disagree": 0}}, "r²SCAN against r²SCAN+rVV10": {"on_each_member's_sign": {"agree": 2, "disagree": 0}, "on_each_pair's_order": {"agree": 1, "disagree": 0}, "mean_difference": -0.225, "mean_absolute_difference_as_percent_of_the_mean_size": 1.9, "mean_absolute_difference_in_changes_between_members_as_percent_of_their_mean_size": 9.4}, "PBEsol against r²SCAN+rVV10": {"on_each_member's_sign": {"agree": 2, "disagree": 0}, "on_each_pair's_order": {"agree": 1, "disagree": 0}, "mean_difference": -0.91, "mean_absolute_difference_as_percent_of_the_mean_size": 7.7, "mean_absolute_difference_in_changes_between_members_as_percent_of_their_mean_size": 10.4}, "LDA against r²SCAN+rVV10": {"on_each_member's_sign": {"agree": 2, "disagree": 0}, "on_each_pair's_order": {"agree": 1, "disagree": 0}, "mean_difference": -0.585, "mean_absolute_difference_as_percent_of_the_mean_size": 4.9, "mean_absolute_difference_in_changes_between_members_as_percent_of_their_mean_size": 19.8}, "HSE06 against r²SCAN+rVV10": {"on_each_member's_sign": {"agree": 2, "disagree": 0}, "on_each_pair's_order": {"agree": 1, "disagree": 0}, "mean_difference": 0.41, "mean_absolute_difference_as_percent_of_the_mean_size": 3.5, "mean_absolute_difference_in_changes_between_members_as_percent_of_their_mean_size": 4.2}}}, {"quantity": "the barrier to uniform reversal with the lattice held, in meV per cell", "methods_and_checks": ["Plane-wave PAW DFT in VASP, for free-standing layers with static nuclei, each in its method's own structure. Any values in HSE06 or the RPA are instead single points on the r²SCAN+rVV10 structures. Each layer's type of structure is assumed, and it may never have been made in that form. The cell is hexagonal, with 5 atoms. In the polar form the planes are stacked as AbBcA from the bottom, so that the lower metal is fourfold and the upper one sixfold, and reversal swaps those. The polar shift is the middle anion's height over the metals' mean. A metal counts as sixfold if its second distance to that anion is under 1.38 times its first, unless both metals' are over 1.3 times and they have slid over 0.3 of the lattice constant from the stacking AbCaB. The barrier is the top of the path over the polar form, with that form's lattice held. Polarisations, energies and gaps weren't checked against measurements. r²SCAN+rVV10's polar displacements are 21% off those measured in bulk crystals."], "members": [{"member": "Ga₂SSe₂ (Se–Ga–S–Ga–Se from the bottom)", "note": "In r²SCAN another form lies lower. In r²SCAN its path has a deeper well, and so a climb that is greater than the barrier.", "r²SCAN+rVV10": 20.96, "r²SCAN": 8.78, "PBEsol": 71.47, "LDA": 88.5, "HSE06": 6.2}, {"member": "Ga₂Se₃", "note": "Its own record lists a doubt.", "r²SCAN+rVV10": 42.11, "r²SCAN": 30.64, "PBEsol": 81.69, "LDA": 92.82, "HSE06": 27.68}], "agreement": {"margin": 0.5, "all methods": {"on_each_member's_sign": {"agree": 2, "disagree": 0}, "on_each_pair's_order": {"agree": 1, "disagree": 0}}, "r²SCAN against r²SCAN+rVV10": {"on_each_member's_sign": {"agree": 2, "disagree": 0}, "on_each_pair's_order": {"agree": 1, "disagree": 0}, "mean_difference": -11.8, "mean_absolute_difference_as_percent_of_the_mean_size": 37.5, "mean_absolute_difference_in_changes_between_members_as_percent_of_their_mean_size": 3.4}, "PBEsol against r²SCAN+rVV10": {"on_each_member's_sign": {"agree": 2, "disagree": 0}, "on_each_pair's_order": {"agree": 1, "disagree": 0}, "mean_difference": 45.0, "mean_absolute_difference_as_percent_of_the_mean_size": 142.8, "mean_absolute_difference_in_changes_between_members_as_percent_of_their_mean_size": 51.7}, "LDA against r²SCAN+rVV10": {"on_each_member's_sign": {"agree": 2, "disagree": 0}, "on_each_pair's_order": {"agree": 1, "disagree": 0}, "mean_difference": 59.1, "mean_absolute_difference_as_percent_of_the_mean_size": 187.5, "mean_absolute_difference_in_changes_between_members_as_percent_of_their_mean_size": 79.6}, "HSE06 against r²SCAN+rVV10": {"on_each_member's_sign": {"agree": 2, "disagree": 0}, "on_each_pair's_order": {"agree": 1, "disagree": 0}, "mean_difference": -14.6, "mean_absolute_difference_as_percent_of_the_mean_size": 46.3, "mean_absolute_difference_in_changes_between_members_as_percent_of_their_mean_size": 1.6}}}, {"quantity": "the energy with sixfold metals and the middle anion centred (AbCaB) over the polar form's, on that form's lattice, in meV per cell", "methods_and_checks": ["Plane-wave PAW DFT in VASP, for free-standing layers with static nuclei, each in its method's own structure. Any values in HSE06 or the RPA are instead single points on the r²SCAN+rVV10 structures. Each layer's type of structure is assumed, and it may never have been made in that form. The cell is hexagonal, with 5 atoms. In the polar form the planes are stacked as AbBcA from the bottom, so that the lower metal is fourfold and the upper one sixfold, and reversal swaps those. The polar shift is the middle anion's height over the metals' mean. A metal counts as sixfold if its second distance to that anion is under 1.38 times its first, unless both metals' are over 1.3 times and they have slid over 0.3 of the lattice constant from the stacking AbCaB. The barrier is the top of the path over the polar form, with that form's lattice held. Polarisations, energies and gaps weren't checked against measurements. r²SCAN+rVV10's polar displacements are 21% off those measured in bulk crystals."], "members": [{"member": "Ga₂SSe₂ (Se–Ga–S–Ga–Se from the bottom)", "note": "In r²SCAN another form lies lower. In r²SCAN its path has a deeper well, and so a climb that is greater than the barrier.", "r²SCAN+rVV10": 609.25, "r²SCAN": 667.04, "PBEsol": 505.4, "LDA": 486.14, "HSE06": 668.74}, {"member": "Ga₂Se₃", "note": "Its own record lists a doubt.", "r²SCAN+rVV10": 463.84, "r²SCAN": 518.63, "PBEsol": 355.42, "LDA": 339.89, "HSE06": 515.83}], "agreement": {"margin": 0.5, "all methods": {"on_each_member's_sign": {"agree": 2, "disagree": 0}, "on_each_pair's_order": {"agree": 1, "disagree": 0}}, "r²SCAN against r²SCAN+rVV10": {"on_each_member's_sign": {"agree": 2, "disagree": 0}, "on_each_pair's_order": {"agree": 1, "disagree": 0}, "mean_difference": 56.3, "mean_absolute_difference_as_percent_of_the_mean_size": 10.5, "mean_absolute_difference_in_changes_between_members_as_percent_of_their_mean_size": 2.1}, "PBEsol against r²SCAN+rVV10": {"on_each_member's_sign": {"agree": 2, "disagree": 0}, "on_each_pair's_order": {"agree": 1, "disagree": 0}, "mean_difference": -106.0, "mean_absolute_difference_as_percent_of_the_mean_size": 19.8, "mean_absolute_difference_in_changes_between_members_as_percent_of_their_mean_size": 3.1}, "LDA against r²SCAN+rVV10": {"on_each_member's_sign": {"agree": 2, "disagree": 0}, "on_each_pair's_order": {"agree": 1, "disagree": 0}, "mean_difference": -124.0, "mean_absolute_difference_as_percent_of_the_mean_size": 23.0, "mean_absolute_difference_in_changes_between_members_as_percent_of_their_mean_size": 0.6}, "HSE06 against r²SCAN+rVV10": {"on_each_member's_sign": {"agree": 2, "disagree": 0}, "on_each_pair's_order": {"agree": 1, "disagree": 0}, "mean_difference": 55.7, "mean_absolute_difference_as_percent_of_the_mean_size": 10.4, "mean_absolute_difference_in_changes_between_members_as_percent_of_their_mean_size": 5.2}}}, {"quantity": "the polar shift, in Å", "methods_and_checks": ["Plane-wave PAW DFT in VASP, for free-standing layers with static nuclei, each in its method's own structure. Any values in HSE06 or the RPA are instead single points on the r²SCAN+rVV10 structures. Each layer's type of structure is assumed, and it may never have been made in that form. The cell is hexagonal, with 5 atoms. In the polar form the planes are stacked as AbBcA from the bottom, so that the lower metal is fourfold and the upper one sixfold, and reversal swaps those. The polar shift is the middle anion's height over the metals' mean. A metal counts as sixfold if its second distance to that anion is under 1.38 times its first, unless both metals' are over 1.3 times and they have slid over 0.3 of the lattice constant from the stacking AbCaB. The barrier is the top of the path over the polar form, with that form's lattice held. Polarisations, energies and gaps weren't checked against measurements. r²SCAN+rVV10's polar displacements are 21% off those measured in bulk crystals."], "members": [{"member": "Ga₂SSe₂ (Se–Ga–S–Ga–Se from the bottom)", "note": "In r²SCAN another form lies lower. In r²SCAN its path has a deeper well, and so a climb that is greater than the barrier.", "r²SCAN+rVV10": 0.342, "r²SCAN": 0.342, "PBEsol": 0.357, "LDA": 0.357}, {"member": "Ga₂Se₃", "note": "Its own record lists a doubt.", "r²SCAN+rVV10": 0.361, "r²SCAN": 0.362, "PBEsol": 0.378, "LDA": 0.375}], "agreement": {"margin": 0.01, "all methods": {"on_each_member's_sign": {"agree": 2, "disagree": 0}, "on_each_pair's_order": {"agree": 1, "disagree": 0}}, "r²SCAN against r²SCAN+rVV10": {"on_each_member's_sign": {"agree": 2, "disagree": 0}, "on_each_pair's_order": {"agree": 1, "disagree": 0}, "mean_difference": 0.0005, "mean_absolute_difference_as_percent_of_the_mean_size": 0.1, "mean_absolute_difference_in_changes_between_members_as_percent_of_their_mean_size": 5.3}, "PBEsol against r²SCAN+rVV10": {"on_each_member's_sign": {"agree": 2, "disagree": 0}, "on_each_pair's_order": {"agree": 1, "disagree": 0}, "mean_difference": 0.016, "mean_absolute_difference_as_percent_of_the_mean_size": 4.6, "mean_absolute_difference_in_changes_between_members_as_percent_of_their_mean_size": 10.5}, "LDA against r²SCAN+rVV10": {"on_each_member's_sign": {"agree": 2, "disagree": 0}, "on_each_pair's_order": {"agree": 1, "disagree": 0}, "mean_difference": 0.0145, "mean_absolute_difference_as_percent_of_the_mean_size": 4.1, "mean_absolute_difference_in_changes_between_members_as_percent_of_their_mean_size": 5.3}}}, {"quantity": "the gap, in eV", "methods_and_checks": ["Plane-wave PAW DFT in VASP, for free-standing layers with static nuclei, each in its method's own structure. Any values in HSE06 or the RPA are instead single points on the r²SCAN+rVV10 structures. Each layer's type of structure is assumed, and it may never have been made in that form. The cell is hexagonal, with 5 atoms. In the polar form the planes are stacked as AbBcA from the bottom, so that the lower metal is fourfold and the upper one sixfold, and reversal swaps those. The polar shift is the middle anion's height over the metals' mean. A metal counts as sixfold if its second distance to that anion is under 1.38 times its first, unless both metals' are over 1.3 times and they have slid over 0.3 of the lattice constant from the stacking AbCaB. The barrier is the top of the path over the polar form, with that form's lattice held. Polarisations, energies and gaps weren't checked against measurements. r²SCAN+rVV10's polar displacements are 21% off those measured in bulk crystals."], "members": [{"member": "Ga₂SSe₂ (Se–Ga–S–Ga–Se from the bottom)", "note": "In r²SCAN another form lies lower. In r²SCAN its path has a deeper well, and so a climb that is greater than the barrier.", "r²SCAN+rVV10": 1.772, "r²SCAN": 1.824, "PBEsol": 1.388, "PBEsol with spin–orbit coupling": 1.249, "LDA": 1.313, "HSE06": 2.244}, {"member": "Ga₂Se₃", "note": "Its own record lists a doubt.", "r²SCAN+rVV10": 1.467, "r²SCAN": 1.439, "PBEsol": 1.011, "PBEsol with spin–orbit coupling": 1.007, "LDA": 0.997, "HSE06": 1.862}], "agreement": {"margin": 0.02, "all methods": {"on_each_member's_sign": {"agree": 2, "disagree": 0}, "on_each_pair's_order": {"agree": 1, "disagree": 0}}, "r²SCAN against r²SCAN+rVV10": {"on_each_member's_sign": {"agree": 2, "disagree": 0}, "on_each_pair's_order": {"agree": 1, "disagree": 0}, "mean_difference": 0.012, "mean_absolute_difference_as_percent_of_the_mean_size": 2.5, "mean_absolute_difference_in_changes_between_members_as_percent_of_their_mean_size": 26.2}, "PBEsol against r²SCAN+rVV10": {"on_each_member's_sign": {"agree": 2, "disagree": 0}, "on_each_pair's_order": {"agree": 1, "disagree": 0}, "mean_difference": -0.42, "mean_absolute_difference_as_percent_of_the_mean_size": 25.9, "mean_absolute_difference_in_changes_between_members_as_percent_of_their_mean_size": 23.6}, "PBEsol with spin–orbit coupling against r²SCAN+rVV10": {"on_each_member's_sign": {"agree": 2, "disagree": 0}, "on_each_pair's_order": {"agree": 1, "disagree": 0}, "mean_difference": -0.492, "mean_absolute_difference_as_percent_of_the_mean_size": 30.3, "mean_absolute_difference_in_changes_between_members_as_percent_of_their_mean_size": 20.7}, "LDA against r²SCAN+rVV10": {"on_each_member's_sign": {"agree": 2, "disagree": 0}, "on_each_pair's_order": {"agree": 1, "disagree": 0}, "mean_difference": -0.465, "mean_absolute_difference_as_percent_of_the_mean_size": 28.7, "mean_absolute_difference_in_changes_between_members_as_percent_of_their_mean_size": 3.6}, "HSE06 against r²SCAN+rVV10": {"on_each_member's_sign": {"agree": 2, "disagree": 0}, "on_each_pair's_order": {"agree": 1, "disagree": 0}, "mean_difference": 0.434, "mean_absolute_difference_as_percent_of_the_mean_size": 26.8, "mean_absolute_difference_in_changes_between_members_as_percent_of_their_mean_size": 25.2}}}]}